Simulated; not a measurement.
{"formula": "SrH2", "space_group": "Pnma", "property": "relaxed structure and ground state", "method": {"name": "PBE+D3", "program": "dft", "in_general": "The crystal is relaxed with density functional theory in a plane-wave PAW code, using PBE+D3, with spin. That is PBE, a GGA functional, with the D3(BJ) correction for dispersion forces. DFT starts from a learned potential's guess (PET-MAD or PET-OMat) where that lies near the starting structure, and from the starting structure too where the guess goes far. A few collinear magnetic orders are tried wherever a moment survives, and the relaxation keeps the starting symmetry unless such an order lowers it. All this is at 0 K, for perfectly ordered crystals, without zero-point energy, spin–orbit coupling or a Hubbard U."}, "values": {"volume_Å3_per_atom": 14.34, "density_g_per_cm3": 3.46, "formation_energy_eV_per_atom": -0.617, "band_gap_eV": 3.1, "least_direct_gap_eV": 3.86, "magnetic_order": "none"}, "structure": {"cell": {"a": 6.257, "b": 3.81, "c": 7.218}, "sites": [["Sr", "4c", 0.2399, 0.25, 0.1113], ["H", "4c", 0.3538, 0.25, 0.4279], ["H", "4c", 0.4734, 0.25, 0.8198]], "relaxed_in": "PBE+D3", "starting_structure": "a measured one, of the deuterated compound, from the Crystallography Open Database", "before_relaxation": {"space_group": "Pnma", "cell": {"a": 6.361, "b": 3.857, "c": 7.303}, "sites": [["Sr", "4c", 0.2393, 0.25, 0.1105], ["H", "4c", 0.37, 0.25, 0.42], ["H", "4c", 0.45, 0.25, 0.83]]}}, "measured": ["Measured at 293 K: a = 6.361 Å, b = 3.857 Å and c = 7.303 Å (European Journal of Solid State and Inorganic Chemistry 33, 453, 1996; COD 4030810). That crystal had deuterium in place of hydrogen. The relaxed volume is 4.0% smaller. In the measured cell, the relaxed fractional coordinates put every atom but H within 0.01 Å of its measured place, and every H within 0.17 Å."], "notes_on_the_results": {"notes": ["Relaxed SrH₂: space group Pnma, 12 atoms in the primitive cell, 14.34 Å³ per atom, 3.46 g/cm³", "Neighbours: Sr has 9 H at 2.39 to 2.77 Å. H1 has 4 Sr (3 at 2.39 and 1 at 2.43 Å). H2 has 5 Sr (1 at 2.56, 2 at 2.66 and 2 at 2.77 Å). The shortest Sr–Sr distance is 3.71 Å.", "DFT ends in this structure both from the starting structure and from a learned potential's guess.", "Formation energy: −0.617 eV per atom, from fcc Sr (space group Fm-3m) and H₂ molecules.", "Magnetism: no moments survive from a start with parallel spins.", "Band gap (PBE+D3): 3.10 eV, indirect, from Γ to a point near k = (0.46, 0.36, 0). The least direct gap is 3.86 eV, at a point near k = (0, 0, 0.27). Here k is in the reciprocal axes of the conventional cell."]}, "run_times": {"this_calculation": ["PBE+D3 single point, 3 runs (12 atoms): from 6 s (54 k-points, spin-polarised) to 7 s (224 k-points) on 4 vCPUs (Intel Xeon), summing to 19 s.", "PBE+D3 relaxation, 2 runs (12 atoms): 5 s (45 k-points, 5 steps) and 6 s (54 k-points, 6 steps) on 4 vCPUs (Intel Xeon).", "PBE+D3 single point with band energies, 2 runs (12 atoms, 48 k-points): 4 s (bands at 31 k-points) and 7 s (bands at 88 k-points) on 4 vCPUs (Intel Xeon).", "s-dftd3, D3 dispersion energies at several volumes (12 atoms): 1 s on 4 vCPUs (Intel Xeon).", "Together these used 2.8 vCPU-minutes."]}}